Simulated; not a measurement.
{"formula": "La2AgAu3Zn4", "space_group": "P-4m2", "property": "Mössbauer parameters", "of": {"nucleus": "197Au"}, "method": {"name": "r²SCAN", "program": "dft", "known_error": "Those of linear gold(I) were 11 to 38% too small, and those of square-planar gold(III) up to 1.9 mm/s off, most of all where the measured one is near zero."}, "notes": ["Spin–orbit coupling is left out, which can move the gradients at and beside Au. In our tests it moved some heavy elements' by next to nothing, and Bi's in Bi₂Se₃ by over half.", "The line was fitted to shifts from −1.47 to +2.45 mm/s, so one outside that range may be further off."], "structure": {"cell": {"a": 4.329, "c": 11.048}, "sites": [["La", "2g", 0, 0.5, 0.2553], ["Ag", "1a", 0, 0, 0], ["Au", "1b", 0.5, 0.5, 0], ["Au", "2g", 0, 0.5, 0.6356], ["Zn", "1c", 0.5, 0.5, 0.5], ["Zn", "1d", 0, 0, 0.5], ["Zn", "2g", 0, 0.5, 0.868]], "relaxed_in": "r²SCAN", "starting_structure": "a calculated one from the Alexandria database"}, "values": {"sites": {"Au1": {"isomer_shift_mm_per_s": null, "quadrupole_splitting_mm_per_s": -0.81, "Vzz_1e21_V_per_m2": -7.67, "asymmetry": 0, "Vzz_axis": "along c"}, "Au2": {"isomer_shift_mm_per_s": null, "quadrupole_splitting_mm_per_s": -0.65, "Vzz_1e21_V_per_m2": -6.15, "asymmetry": 0.01, "Vzz_axis": "along c (towards a neighbouring Zn)"}}}, "ground_state": {"method": "r²SCAN", "program": "dft", "energy_above_hull_meV_per_atom": 17, "magnetic_order": "none"}, "notes_on_the_results": {"notes": ["The parameters are for atoms at rest. Velocities are for the γ ray of 77.3 keV. The splitting has the sign of eQVzz, for the ground level's tabulated quadrupole moment Q of +547 mb (Stone, IAEA, INDC(NDS)-0833, 2021). A site's number counts its element's sites in the structure's order.", "At Au1 the isomer shift comes out as +3.96 mm/s.", "At Au2 the isomer shift comes out as +5.30 mm/s.", "By Löwdin's projections in the DFT code, Au1's d orbitals hold 9.74 electrons, and dxy + dx²−y² − (dxz + dyz)/2 − dz² is +0.02, with z along the axis of Vzz; Au2's d orbitals hold 9.69 electrons, and dxy + dx²−y² − (dxz + dyz)/2 − dz² is −0.02, with z along the axis of Vzz. These counts move charge from anions to cations, so they compare only between sites with like neighbours, and to about 0.03 electron. A positive imbalance makes Vzz more positive, but uneven p orbitals, which aren't counted, often outweigh it.", "The isomer shift is against a source in Pt, from the density at the nucleus by a straight line that is fitted to the measured shifts of 12 sites. It misses those by nearly a fifth of their range, so the shift isn't given as a value."]}, "run_times": {"this_property": ["r²SCAN single point with electric field gradients (10 atoms, 1,960 k-points): 1.9 min on 4 vCPUs (Intel Xeon).", "r²SCAN single point with electric field gradients on a coarser k-mesh as a check (10 atoms, 968 k-points): 48 s on 4 vCPUs (Intel Xeon).", "r²SCAN single point (10 atoms, 432 k-points): 49 s on 4 vCPUs (AMD EPYC).", "Together these used 14 vCPU-minutes."]}}